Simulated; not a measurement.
{"material": "amorphous Al₀.₇Zr₀.₃O₁.₄₁N₀.₁₆ on GaN", "family": "amorphous insulators on GaN and silicon carbide", "design": {"channel": "GaN", "host": "Al", "guest": "Zr", "share": 0.3, "nitrogen": 0.1}, "what": "one periodic stack of amorphous Al₀.₇Zr₀.₃O₁.₄₁N₀.₁₆ and GaN(0001), with two interfaces", "formula": "Al32Ga120Zr14H18N128O73", "method": "Quenched from the melt with the learned potential PET-MAD, and partly relaxed in r²SCAN with the channel's inner planes held. The barriers use this stack's line-up, HSE06 edges for the channel, and dielectric-dependent PBE0 edges for the vibrating glass. The channel is two mirrored halves, whose backs are capped with hydrogen and face each other across a gap.", "check_against_measurements": {"summary": "Barriers for holes were compared with 18 photoemission values from three groups, mostly of simple oxides on GaN. A change of insulator within one group's values was 0.63 eV off, against 1.03 eV for predicting no change, but among the metal oxides alone it was hardly better than predicting no change. Barriers for electrons failed the same check (1.6 eV off, no better than no change), and oxynitrides, the interface's own dipole and the other properties are unchecked.", "properties": {"barrier for holes": {"bar": "missed, with an error in a change of 0.63 eV, where 0.5 was allowed and predicting no change gives 1.03", "least_change_taken_as_resolved": "0.65 eV"}}, "failed": {"barrier for electrons": "an error in a change of 1.63 eV, against a bar of 0.50 and 1.60 for predicting no change"}}, "known_limit": "Against 12 measured cases on GaN and SiC, ten of this method's conduction edges were within about 0.8 eV, as often high as low. MgO's was about 3 eV too low, and that of an oxide of Al and Ti 1.5 eV too high. So a change in the barrier for electrons between insulators was no better than predicting none.", "caveats": ["By our own rule, a cell is partly crystallised if its cations' strongest Bragg peak is over half a perfect crystal's. Glassy ones have 0.15 to 0.4 of it, and some lie between.", "The hybrid's gaps of these glasses can miss those of real films by about 2 eV either way. Silica's is 9.9 eV against a measured 8.9 (Afanas'ev and Stesmans, 2000), and MgO's barriers on GaN are 2.3 eV for holes and 0.1 for electrons, against a measured 1.2 and 2.8 (Supardan and colleagues, 2019)."], "against_photoemission": "This very pair wasn't compared. In the check's Al₂O₃ on GaN, the insulator's conduction edge over the channel's valence edge is 0.13 eV above the median of 3 series of measurements (whose values span 0.8 eV), and the barrier for holes is within 0.1 eV of the median of 2 series of measurements (whose values span 0.8 eV). Nitrogen moves the valence edge, and this design may miss by another amount.", "quench_ps": 13.8, "partly_crystallised": false, "strongest_bragg_peak_of_the_cations": 0.384, "barriers_ev": {"electrons": 1.809, "holes": 1.054}, "r2scan_gap_at_one_k_point_ev": 1.762, "largest_force_left_ev_angstrom": 0.099, "structure_from_learned_potential": {"lattice_angstrom": [[9.567, 5.524, 0.0], [-9.567, 5.524, 0.0], [0.0, 0.0, 44.588]], "sites_fractional": [["Ga", 0.0063, 0.4962, 0.6299], ["Ga", 0.1699, 0.825, 0.6282], ["Ga", 0.0031, 0.0007, 0.6266], ["Ga", 0.1665, 0.3288, 0.6278], ["Ga", 0.3366, 0.6623, 0.6284], ["Ga", 0.337, 0.1683, 0.6284], ["Ga", 0.4993, 0.4966, 0.6291], ["Ga", 0.6683, 0.8262, 0.6309], ["Ga", 0.5, 0.9974, 0.629], ["Ga", 0.6695, 0.3318, 0.6302], ["Ga", 0.8422, 0.6654, 0.6266], ["Ga", 0.8353, 0.1633, 0.6292], ["N", 0.1707, 0.6603, 0.6135], ["N", 0.3339, 0.998, 0.6154], ["N", 0.1706, 0.1661, 0.6133], ["N", 0.3344, 0.4964, 0.6143], ["N", 0.503, 0.8305, 0.6153], ["N", 0.5053, 0.3339, 0.6146], ["N", 0.6694, 0.6615, 0.6151], ["N", 0.831, 0.9945, 0.6148], ["N", 0.6679, 0.1643, 0.6155], ["N", 0.8384, 0.495, 0.6153], ["N", 0.0077, 0.8351, 0.6138], ["N", 0.9997, 0.3278, 0.6143], ["Ga", 0.167, 0.6654, 0.5705], ["Ga", 0.3333, 0.9998, 0.5712], ["Ga", 0.1675, 0.1671, 0.5703], ["Ga", 0.3336, 0.4997, 0.5707], ["Ga", 0.5007, 0.833, 0.5714], ["Ga", 0.5011, 0.3338, 0.5711], ["Ga", 0.6665, 0.6663, 0.5712], ["Ga", 0.8322, 0.9992, 0.571], ["Ga", 0.6669, 0.1666, 0.5714], ["Ga", 0.834, 0.4984, 0.5712], ["Ga", 0.0014, 0.834, 0.5704], ["Ga", 0.9998, 0.3327, 0.5709], ["N", 0.0, 0.5, 0.5567], ["N", 0.1667, 0.8333, 0.5567], ["N", 0.0, 0.0, 0.5567], ["N", 0.1667, 0.3333, 0.5567], ["N", 0.3333, 0.6667, 0.5567], ["N", 0.3333, 0.1667, 0.5567], ["N", 0.5, 0.5, 0.5567], ["N", 0.6667, 0.8333, 0.5567], ["N", 0.5, 0.0, 0.5567], ["N", 0.6667, 0.3333, 0.5567], ["N", 0.8333, 0.6667, 0.5567], ["N", 0.8333, 0.1667, 0.5567], ["Ga", 0.0, 0.5, 0.5128], ["Ga", 0.1667, 0.8333, 0.5128], ["Ga", 0.0, 0.0, 0.5128], ["Ga", 0.1667, 0.3333, 0.5128], ["Ga", 0.3333, 0.6667, 0.5128], ["Ga", 0.3333, 0.1667, 0.5128], ["Ga", 0.5, 0.5, 0.5128], ["Ga", 0.6667, 0.8333, 0.5128], ["Ga", 0.5, 0.0, 0.5128], ["Ga", 0.6667, 0.3333, 0.5128], ["Ga", 0.8333, 0.6667, 0.5128], ["Ga", 0.8333, 0.1667, 0.5128], ["N", 0.1667, 0.6667, 0.4984], ["N", 0.3333, 1.0, 0.4984], ["N", 0.1667, 0.1667, 0.4984], ["N", 0.3333, 0.5, 0.4984], ["N", 0.5, 0.8333, 0.4984], ["N", 0.5, 0.3333, 0.4984], ["N", 0.6667, 0.6667, 0.4984], ["N", 0.8333, 1.0, 0.4984], ["N", 0.6667, 0.1667, 0.4984], ["N", 0.8333, 0.5, 0.4984], ["N", 0.0, 0.8333, 0.4984], ["N", 1.0, 0.3333, 0.4984], ["Ga", 0.1667, 0.6667, 0.4545], ["Ga", 0.3333, 1.0, 0.4545], ["Ga", 0.1667, 0.1667, 0.4545], ["Ga", 0.3333, 0.5, 0.4545], ["Ga", 0.5, 0.8333, 0.4545], ["Ga", 0.5, 0.3333, 0.4545], ["Ga", 0.6667, 0.6667, 0.4545], ["Ga", 0.8333, 1.0, 0.4545], ["Ga", 0.6667, 0.1667, 0.4545], ["Ga", 0.8333, 0.5, 0.4545], ["Ga", 0.0, 0.8333, 0.4545], ["Ga", 1.0, 0.3333, 0.4545], ["N", 0.0, 0.5, 0.4402], ["N", 0.1667, 0.8333, 0.4402], ["N", 0.0, 0.0, 0.4402], ["N", 0.1667, 0.3333, 0.4402], ["N", 0.3333, 0.6667, 0.4402], ["N", 0.3333, 0.1667, 0.4402], ["N", 0.5, 0.5, 0.4402], ["N", 0.6667, 0.8333, 0.4402], ["N", 0.5, 0.0, 0.4402], ["N", 0.6667, 0.3333, 0.4402], ["N", 0.8333, 0.6667, 0.4402], ["N", 0.8333, 0.1667, 0.4402], ["Ga", 0.0, 0.5, 0.3963], ["Ga", 0.1667, 0.8333, 0.3963], ["Ga", 0.0, 0.0, 0.3963], ["Ga", 0.1667, 0.3333, 0.3963], ["Ga", 0.3333, 0.6667, 0.3963], ["Ga", 0.3333, 0.1667, 0.3963], ["Ga", 0.5, 0.5, 0.3963], ["Ga", 0.6667, 0.8333, 0.3963], ["Ga", 0.5, 0.0, 0.3963], ["Ga", 0.6667, 0.3333, 0.3963], ["Ga", 0.8333, 0.6667, 0.3963], ["Ga", 0.8333, 0.1667, 0.3963], ["N", 0.1667, 0.6667, 0.3819], ["N", 0.3333, 1.0, 0.3819], ["N", 0.1667, 0.1667, 0.3819], ["N", 0.3333, 0.5, 0.3819], ["N", 0.5, 0.8333, 0.3819], ["N", 0.5, 0.3333, 0.3819], ["N", 0.6667, 0.6667, 0.3819], ["N", 0.8333, 1.0, 0.3819], ["N", 0.6667, 0.1667, 0.3819], ["N", 0.8333, 0.5, 0.3819], ["N", 0.0, 0.8333, 0.3819], ["N", 1.0, 0.3333, 0.3819], ["H", 0.3333, 1.0, 0.359], ["H", 0.1667, 0.1667, 0.359], ["H", 0.3333, 0.5, 0.359], ["H", 0.5, 0.8333, 0.359], ["H", 0.6667, 0.6667, 0.359], ["H", 0.6667, 0.1667, 0.359], ["H", 0.8333, 0.5, 0.359], ["H", 0.0, 0.8333, 0.359], ["H", 1.0, 0.3333, 0.359], ["Ga", 0.9982, 0.5102, 0.0], ["Ga", 0.1745, 0.8439, 0.9962], ["Ga", 0.0062, 0.0072, 0.9991], ["Ga", 0.171, 0.3415, 0.0037], ["Ga", 0.327, 0.67, 0.9998], ["Ga", 0.3355, 0.1696, 0.002], ["Ga", 0.4943, 0.5, 0.9988], ["Ga", 0.6668, 0.8381, 0.9985], ["Ga", 0.5059, 0.01, 0.9999], ["Ga", 0.6675, 0.3459, 1.0], ["Ga", 0.8371, 0.6789, 0.998], ["Ga", 0.8389, 0.174, 0.0026], ["N", 0.165, 0.675, 0.0145], ["N", 0.3375, 0.0027, 0.0148], ["N", 0.169, 0.1716, 0.0154], ["N", 0.3362, 0.5097, 0.0153], ["N", 0.5, 0.8374, 0.0127], ["N", 0.5002, 0.3393, 0.0155], ["N", 0.665, 0.6701, 0.0121], ["N", 0.8351, 0.0017, 0.0143], ["N", 0.6717, 0.178, 0.0139], ["N", 0.8328, 0.5107, 0.0144], ["N", 0.0058, 0.8409, 0.0128], ["N", 0.0017, 0.3437, 0.015], ["Ga", 0.1665, 0.6684, 0.0578], ["Ga", 0.3332, 0.999, 0.0581], ["Ga", 0.1668, 0.1664, 0.0588], ["Ga", 0.3349, 0.502, 0.0587], ["Ga", 0.4999, 0.8335, 0.0575], ["Ga", 0.5002, 0.3342, 0.0585], ["Ga", 0.6665, 0.6667, 0.0571], ["Ga", 0.8338, 0.9992, 0.0581], ["Ga", 0.6667, 0.1683, 0.0581], ["Ga", 0.8333, 0.5016, 0.058], ["Ga", 0.0015, 0.8341, 0.0572], ["Ga", 0.0001, 0.3354, 0.0587], ["N", 0.0, 0.5, 0.0726], ["N", 0.1667, 0.8333, 0.0726], ["N", 0.0, 0.0, 0.0726], ["N", 0.1667, 0.3333, 0.0726], ["N", 0.3333, 0.6667, 0.0726], ["N", 0.3333, 0.1667, 0.0726], ["N", 0.5, 0.5, 0.0726], ["N", 0.6667, 0.8333, 0.0726], ["N", 0.5, 0.0, 0.0726], ["N", 0.6667, 0.3333, 0.0726], ["N", 0.8333, 0.6667, 0.0726], ["N", 0.8333, 0.1667, 0.0726], ["Ga", 0.0, 0.5, 0.1165], ["Ga", 0.1667, 0.8333, 0.1165], ["Ga", 0.0, 0.0, 0.1165], ["Ga", 0.1667, 0.3333, 0.1165], ["Ga", 0.3333, 0.6667, 0.1165], ["Ga", 0.3333, 0.1667, 0.1165], ["Ga", 0.5, 0.5, 0.1165], ["Ga", 0.6667, 0.8333, 0.1165], ["Ga", 0.5, 0.0, 0.1165], ["Ga", 0.6667, 0.3333, 0.1165], ["Ga", 0.8333, 0.6667, 0.1165], ["Ga", 0.8333, 0.1667, 0.1165], ["N", 0.1667, 0.6667, 0.1309], ["N", 0.3333, 1.0, 0.1309], ["N", 0.1667, 0.1667, 0.1309], ["N", 0.3333, 0.5, 0.1309], ["N", 0.5, 0.8333, 0.1309], ["N", 0.5, 0.3333, 0.1309], ["N", 0.6667, 0.6667, 0.1309], ["N", 0.8333, 1.0, 0.1309], ["N", 0.6667, 0.1667, 0.1309], ["N", 0.8333, 0.5, 0.1309], ["N", 0.0, 0.8333, 0.1309], ["N", 1.0, 0.3333, 0.1309], ["Ga", 0.1667, 0.6667, 0.1747], ["Ga", 0.3333, 1.0, 0.1747], ["Ga", 0.1667, 0.1667, 0.1747], ["Ga", 0.3333, 0.5, 0.1747], ["Ga", 0.5, 0.8333, 0.1747], ["Ga", 0.5, 0.3333, 0.1747], ["Ga", 0.6667, 0.6667, 0.1747], ["Ga", 0.8333, 1.0, 0.1747], ["Ga", 0.6667, 0.1667, 0.1747], ["Ga", 0.8333, 0.5, 0.1747], ["Ga", 0.0, 0.8333, 0.1747], ["Ga", 1.0, 0.3333, 0.1747], ["N", 0.0, 0.5, 0.1891], ["N", 0.1667, 0.8333, 0.1891], ["N", 0.0, 0.0, 0.1891], ["N", 0.1667, 0.3333, 0.1891], ["N", 0.3333, 0.6667, 0.1891], ["N", 0.3333, 0.1667, 0.1891], ["N", 0.5, 0.5, 0.1891], ["N", 0.6667, 0.8333, 0.1891], ["N", 0.5, 0.0, 0.1891], ["N", 0.6667, 0.3333, 0.1891], ["N", 0.8333, 0.6667, 0.1891], ["N", 0.8333, 0.1667, 0.1891], ["Ga", 0.0, 0.5, 0.233], ["Ga", 0.1667, 0.8333, 0.233], ["Ga", 0.0, 0.0, 0.233], ["Ga", 0.1667, 0.3333, 0.233], ["Ga", 0.3333, 0.6667, 0.233], ["Ga", 0.3333, 0.1667, 0.233], ["Ga", 0.5, 0.5, 0.233], ["Ga", 0.6667, 0.8333, 0.233], ["Ga", 0.5, 0.0, 0.233], ["Ga", 0.6667, 0.3333, 0.233], ["Ga", 0.8333, 0.6667, 0.233], ["Ga", 0.8333, 0.1667, 0.233], ["N", 0.1667, 0.6667, 0.2474], ["N", 0.3333, 1.0, 0.2474], ["N", 0.1667, 0.1667, 0.2474], ["N", 0.3333, 0.5, 0.2474], ["N", 0.5, 0.8333, 0.2474], ["N", 0.5, 0.3333, 0.2474], ["N", 0.6667, 0.6667, 0.2474], ["N", 0.8333, 1.0, 0.2474], ["N", 0.6667, 0.1667, 0.2474], ["N", 0.8333, 0.5, 0.2474], ["N", 0.0, 0.8333, 0.2474], ["N", 1.0, 0.3333, 0.2474], ["H", 0.3333, 1.0, 0.2702], ["H", 0.1667, 0.1667, 0.2702], ["H", 0.3333, 0.5, 0.2702], ["H", 0.5, 0.8333, 0.2702], ["H", 0.6667, 0.6667, 0.2702], ["H", 0.6667, 0.1667, 0.2702], ["H", 0.8333, 0.5, 0.2702], ["H", 0.0, 0.8333, 0.2702], ["H", 1.0, 0.3333, 0.2702], ["O", 0.1531, 0.7688, 0.6676], ["O", 0.3428, 0.1663, 0.7795], ["N", 0.8627, 0.8988, 0.9051], ["O", 0.7551, 0.0929, 0.9074], ["O", 0.0809, 0.7489, 0.8441], ["Zr", 0.9451, 0.7706, 0.8154], ["Zr", 0.344, 0.2289, 0.8807], ["Al", 0.7888, 0.9868, 0.8828], ["O", 0.3403, 0.2001, 0.6688], ["O", 0.6549, 0.9854, 0.7113], ["O", 0.5585, 0.3713, 0.7515], ["O", 0.8718, 0.1426, 0.8566], ["Al", 0.0989, 0.647, 0.877], ["Al", 0.7333, 0.7634, 0.9313], ["O", 0.2169, 0.6745, 0.7635], ["Zr", 0.2725, 0.4905, 0.9305], ["O", 0.5333, 0.408, 0.8659], ["Al", 0.3742, 0.8304, 0.7553], ["N", 0.6711, 0.1578, 0.7567], ["O", 0.0933, 0.0514, 0.7474], ["O", 0.3515, 0.3824, 0.9048], ["O", 0.2835, 0.7162, 0.8602], ["O", 0.6523, 0.319, 0.6719], ["Zr", 0.0376, 0.8926, 0.9224], ["O", 0.5546, 0.7174, 0.8075], ["O", 0.7842, 0.5335, 0.8251], ["O", 0.4576, 0.6532, 0.9115], ["O", 0.37, 0.1667, 0.9622], ["O", 0.5714, 0.2469, 0.8192], ["O", 0.4492, 0.4604, 0.9585], ["Al", 0.8475, 0.3258, 0.7592], ["Al", 0.4244, 0.5565, 0.8224], ["Al", 0.6904, 0.0016, 0.7625], ["Al", 0.3164, 0.4737, 0.6897], ["O", 0.0311, 0.8058, 0.7659], ["Al", 0.3485, 0.9747, 0.7071], ["O", 0.4796, 0.4396, 0.8078], ["O", 0.0324, 0.0379, 0.9572], ["Al", 0.446, 0.7635, 0.882], ["O", 0.3643, 0.8167, 0.7133], ["O", 0.8553, 0.3103, 0.8051], ["Zr", 0.8419, 0.9952, 0.6984], ["O", 0.1526, 0.5635, 0.9085], ["Al", 0.8658, 0.1615, 0.8172], ["Zr", 0.5018, 0.1253, 0.7852], ["O", 0.2432, 0.2195, 0.8437], ["Al", 0.0266, 0.7876, 0.6929], ["O", 0.4249, 0.8939, 0.9036], ["Al", 0.1736, 0.6407, 0.6919], ["O", 0.2184, 0.0312, 0.9014], ["N", 0.4257, 0.5366, 0.7558], ["Zr", 0.5108, 0.3506, 0.6998], ["Al", 0.0271, 0.1716, 0.7587], ["O", 0.475, 0.4912, 0.6711], ["Al", 0.9062, 0.864, 0.7503], ["N", 0.8953, 0.8425, 0.71], ["Al", 0.1351, 0.6698, 0.9397], ["Zr", 0.6774, 0.1782, 0.7023], ["O", 0.677, 0.5493, 0.7107], ["Al", 0.7429, 0.7026, 0.6891], ["O", 0.7151, 0.005, 0.8039], ["O", 0.6676, 0.5943, 0.9125], ["O", 0.4905, 0.9798, 0.6707], ["O", 0.5469, 0.0303, 0.9583], ["Al", 0.4873, 0.3274, 0.9451], ["O", 0.1908, 0.4981, 0.7137], ["O", 0.4818, 0.1534, 0.712], ["Al", 0.0114, 0.3363, 0.6934], ["Al", 0.1627, 0.1597, 0.8096], ["O", 0.1676, 0.3349, 0.6696], ["Al", 0.681, 0.857, 0.8274], ["O", 0.832, 0.8422, 0.8321], ["O", 0.2183, 0.2945, 0.7772], ["O", 0.5405, 0.8329, 0.7575], ["O", 0.0205, 0.1922, 0.7146], ["O", 0.3227, 0.3325, 0.7146], ["Al", 0.9046, 0.4707, 0.8228], ["O", 0.8531, 0.4955, 0.7567], ["O", 0.3891, 0.9012, 0.7973], ["Zr", 0.8226, 0.5371, 0.9283], ["O", 0.0577, 0.2774, 0.9117], ["Al", 0.5777, 0.6938, 0.769], ["O", 0.0082, 0.0392, 0.667], ["O", 0.675, 0.8588, 0.9553], ["O", 0.1564, 0.3353, 0.9627], ["O", 0.3215, 0.9603, 0.7492], ["O", 0.9904, 0.4721, 0.8572], ["Zr", 0.1708, 0.1411, 0.6971], ["Al", 0.0177, 0.1846, 0.9461], ["Zr", 0.2345, 0.7201, 0.8172], ["O", 0.8082, 0.3775, 0.906], ["O", 0.8439, 0.1749, 0.6714], ["N", 0.6627, 0.8103, 0.674], ["O", 0.8448, 0.7234, 0.9557], ["Al", 0.7169, 0.5387, 0.7498], ["O", 0.1852, 0.9625, 0.6999], ["Al", 0.4078, 0.3624, 0.7705], ["O", 0.2712, 0.6354, 0.9597], ["Zr", 0.3811, 0.0108, 0.9293], ["O", 0.4819, 0.2225, 0.9124], ["O", 0.0292, 0.6069, 0.7987], ["Zr", 0.9167, 0.3016, 0.8891], ["Al", 0.6943, 0.0272, 0.9435], ["O", 0.2695, 0.5537, 0.8089], ["O", 0.9953, 0.1381, 0.8003], ["O", 0.8539, 0.156, 0.9612], ["Al", 0.0332, 0.6463, 0.7571], ["O", 0.8696, 0.6884, 0.6669], ["N", 0.1965, 0.8555, 0.9532], ["Al", 0.6007, 0.4132, 0.8302], ["O", 0.6254, 0.8754, 0.8639], ["O", 0.8459, 0.0024, 0.7501], ["Al", 0.1918, 0.9914, 0.7682], ["O", 0.8653, 0.3234, 0.7166], ["Zr", 0.2283, 0.4868, 0.7626], ["Al", 0.513, 0.538, 0.8895], ["O", 0.4548, 0.6017, 0.8595], ["O", 0.6626, 0.3955, 0.9597], ["O", 0.9783, 0.5439, 0.9596], ["N", 0.0112, 0.6945, 0.9079], ["O", 0.0126, 0.3298, 0.7609], ["O", 0.0399, 0.4872, 0.6701], ["N", 0.7531, 0.7074, 0.7674], ["Al", 0.51, 0.8389, 0.6881], ["O", 0.0602, 0.674, 0.7173], ["O", 0.1175, 0.9783, 0.8056], ["O", 0.3485, 0.6566, 0.6717]]}, "structure_after_r2scan": {"lattice_angstrom": [[9.567, 5.524, 0.0], [-9.567, 5.524, 0.0], [0.0, 0.0, 44.588]], "sites_fractional": [["Ga", 0.0025, 0.494, 0.6298], ["Ga", 0.1664, 0.823, 0.6287], ["Ga", 0.9995, 0.9993, 0.627], ["Ga", 0.1634, 0.3272, 0.6282], ["Ga", 0.3333, 0.661, 0.629], ["Ga", 0.3334, 0.1659, 0.6287], ["Ga", 0.4955, 0.4948, 0.6296], ["Ga", 0.6645, 0.8239, 0.6316], ["Ga", 0.4999, 0.9963, 0.6288], ["Ga", 0.6659, 0.33, 0.6305], ["Ga", 0.8384, 0.6635, 0.6272], ["Ga", 0.8321, 0.1617, 0.6294], ["N", 0.1679, 0.6587, 0.6138], ["N", 0.3318, 0.9961, 0.6158], ["N", 0.1674, 0.1646, 0.6136], ["N", 0.3312, 0.4952, 0.6146], ["N", 0.5, 0.8279, 0.6153], ["N", 0.5016, 0.3321, 0.615], ["N", 0.6661, 0.6596, 0.6154], ["N", 0.8278, 0.9929, 0.615], ["N", 0.6664, 0.1642, 0.6154], ["N", 0.8352, 0.4937, 0.6155], ["N", 0.0043, 0.8334, 0.6143], ["N", 0.9972, 0.3262, 0.6144], ["Ga", 0.1669, 0.6652, 0.5707], ["Ga", 0.333, 0.9995, 0.5714], ["Ga", 0.1671, 0.1669, 0.5705], ["Ga", 0.3331, 0.4996, 0.571], ["Ga", 0.5003, 0.8324, 0.5714], ["Ga", 0.5007, 0.3338, 0.5713], ["Ga", 0.6661, 0.666, 0.5714], ["Ga", 0.8317, 0.9989, 0.5713], ["Ga", 0.6669, 0.1668, 0.5714], ["Ga", 0.8336, 0.4984, 0.5714], ["Ga", 0.0011, 0.8338, 0.5707], ["Ga", 0.9995, 0.3325, 0.571], ["N", 0.0, 0.5, 0.5567], ["N", 0.1667, 0.8333, 0.5567], ["N", 0.0, 0.0, 0.5567], ["N", 0.1667, 0.3333, 0.5567], ["N", 0.3333, 0.6667, 0.5567], ["N", 0.3333, 0.1667, 0.5567], ["N", 0.5, 0.5, 0.5567], ["N", 0.6667, 0.8333, 0.5567], ["N", 0.5, 0.0, 0.5567], ["N", 0.6667, 0.3333, 0.5567], ["N", 0.8333, 0.6667, 0.5567], ["N", 0.8333, 0.1667, 0.5567], ["Ga", 0.0, 0.5, 0.5128], ["Ga", 0.1667, 0.8333, 0.5128], ["Ga", 0.0, 0.0, 0.5128], ["Ga", 0.1667, 0.3333, 0.5128], ["Ga", 0.3333, 0.6667, 0.5128], ["Ga", 0.3333, 0.1667, 0.5128], ["Ga", 0.5, 0.5, 0.5128], ["Ga", 0.6667, 0.8333, 0.5128], ["Ga", 0.5, 0.0, 0.5128], ["Ga", 0.6667, 0.3333, 0.5128], ["Ga", 0.8333, 0.6667, 0.5128], ["Ga", 0.8333, 0.1667, 0.5128], ["N", 0.1667, 0.6667, 0.4984], ["N", 0.3333, 1.0, 0.4984], ["N", 0.1667, 0.1667, 0.4984], ["N", 0.3333, 0.5, 0.4984], ["N", 0.5, 0.8333, 0.4984], ["N", 0.5, 0.3333, 0.4984], ["N", 0.6667, 0.6667, 0.4984], ["N", 0.8333, 1.0, 0.4984], ["N", 0.6667, 0.1667, 0.4984], ["N", 0.8333, 0.5, 0.4984], ["N", 0.0, 0.8333, 0.4984], ["N", 1.0, 0.3333, 0.4984], ["Ga", 0.1667, 0.6667, 0.4545], ["Ga", 0.3333, 1.0, 0.4545], ["Ga", 0.1667, 0.1667, 0.4545], ["Ga", 0.3333, 0.5, 0.4545], ["Ga", 0.5, 0.8333, 0.4545], ["Ga", 0.5, 0.3333, 0.4545], ["Ga", 0.6667, 0.6667, 0.4545], ["Ga", 0.8333, 1.0, 0.4545], ["Ga", 0.6667, 0.1667, 0.4545], ["Ga", 0.8333, 0.5, 0.4545], ["Ga", 0.0, 0.8333, 0.4545], ["Ga", 1.0, 0.3333, 0.4545], ["N", 0.0, 0.5, 0.4402], ["N", 0.1667, 0.8333, 0.4402], ["N", 0.0, 0.0, 0.4402], ["N", 0.1667, 0.3333, 0.4402], ["N", 0.3333, 0.6667, 0.4402], ["N", 0.3333, 0.1667, 0.4402], ["N", 0.5, 0.5, 0.4402], ["N", 0.6667, 0.8333, 0.4402], ["N", 0.5, 0.0, 0.4402], ["N", 0.6667, 0.3333, 0.4402], ["N", 0.8333, 0.6667, 0.4402], ["N", 0.8333, 0.1667, 0.4402], ["Ga", 0.0, 0.5, 0.3963], ["Ga", 0.1667, 0.8333, 0.3963], ["Ga", 0.0, 0.0, 0.3963], ["Ga", 0.1667, 0.3333, 0.3963], ["Ga", 0.3333, 0.6667, 0.3963], ["Ga", 0.3333, 0.1667, 0.3963], ["Ga", 0.5, 0.5, 0.3963], ["Ga", 0.6667, 0.8333, 0.3963], ["Ga", 0.5, 0.0, 0.3963], ["Ga", 0.6667, 0.3333, 0.3963], ["Ga", 0.8333, 0.6667, 0.3963], ["Ga", 0.8333, 0.1667, 0.3963], ["N", 0.1667, 0.6667, 0.3819], ["N", 0.3333, 1.0, 0.3819], ["N", 0.1667, 0.1667, 0.3819], ["N", 0.3333, 0.5, 0.3819], ["N", 0.5, 0.8333, 0.3819], ["N", 0.5, 0.3333, 0.3819], ["N", 0.6667, 0.6667, 0.3819], ["N", 0.8333, 1.0, 0.3819], ["N", 0.6667, 0.1667, 0.3819], ["N", 0.8333, 0.5, 0.3819], ["N", 0.0, 0.8333, 0.3819], ["N", 1.0, 0.3333, 0.3819], ["H", 0.3333, 1.0, 0.359], ["H", 0.1667, 0.1667, 0.359], ["H", 0.3333, 0.5, 0.359], ["H", 0.5, 0.8333, 0.359], ["H", 0.6667, 0.6667, 0.359], ["H", 0.6667, 0.1667, 0.359], ["H", 0.8333, 0.5, 0.359], ["H", 0.0, 0.8333, 0.359], ["H", 1.0, 0.3333, 0.359], ["Ga", 0.9967, 0.5081, 0.0002], ["Ga", 0.1724, 0.8412, 0.9965], ["Ga", 0.0042, 0.0052, 0.9993], ["Ga", 0.1689, 0.3391, 0.0034], ["Ga", 0.3256, 0.6681, 0.0002], ["Ga", 0.3339, 0.167, 0.0022], ["Ga", 0.4925, 0.4971, 0.9991], ["Ga", 0.6654, 0.8357, 0.999], ["Ga", 0.5035, 0.0074, 0.0002], ["Ga", 0.6661, 0.3436, 0.0003], ["Ga", 0.8352, 0.6766, 0.9982], ["Ga", 0.8367, 0.1717, 0.0026], ["N", 0.1635, 0.6728, 0.0148], ["N", 0.336, 0.0006, 0.0151], ["N", 0.1677, 0.1699, 0.0154], ["N", 0.334, 0.507, 0.0153], ["N", 0.4987, 0.8357, 0.013], ["N", 0.4989, 0.3369, 0.0158], ["N", 0.6634, 0.6679, 0.0123], ["N", 0.8336, 0.0001, 0.0145], ["N", 0.67, 0.1758, 0.014], ["N", 0.8314, 0.5091, 0.0145], ["N", 0.0037, 0.839, 0.013], ["N", 0.9998, 0.3415, 0.015], ["Ga", 0.1662, 0.6681, 0.0579], ["Ga", 0.333, 0.9988, 0.0582], ["Ga", 0.1667, 0.1663, 0.0587], ["Ga", 0.3344, 0.5016, 0.0586], ["Ga", 0.4997, 0.8333, 0.0576], ["Ga", 0.5, 0.334, 0.0586], ["Ga", 0.6663, 0.6664, 0.0572], ["Ga", 0.8336, 0.9991, 0.0582], ["Ga", 0.6666, 0.1682, 0.0582], ["Ga", 0.8331, 0.5015, 0.058], ["Ga", 0.0012, 0.8338, 0.0572], ["Ga", 0.9999, 0.3352, 0.0587], ["N", 0.0, 0.5, 0.0726], ["N", 0.1667, 0.8333, 0.0726], ["N", 0.0, 0.0, 0.0726], ["N", 0.1667, 0.3333, 0.0726], ["N", 0.3333, 0.6667, 0.0726], ["N", 0.3333, 0.1667, 0.0726], ["N", 0.5, 0.5, 0.0726], ["N", 0.6667, 0.8333, 0.0726], ["N", 0.5, 0.0, 0.0726], ["N", 0.6667, 0.3333, 0.0726], ["N", 0.8333, 0.6667, 0.0726], ["N", 0.8333, 0.1667, 0.0726], ["Ga", 0.0, 0.5, 0.1165], ["Ga", 0.1667, 0.8333, 0.1165], ["Ga", 0.0, 0.0, 0.1165], ["Ga", 0.1667, 0.3333, 0.1165], ["Ga", 0.3333, 0.6667, 0.1165], ["Ga", 0.3333, 0.1667, 0.1165], ["Ga", 0.5, 0.5, 0.1165], ["Ga", 0.6667, 0.8333, 0.1165], ["Ga", 0.5, 0.0, 0.1165], ["Ga", 0.6667, 0.3333, 0.1165], ["Ga", 0.8333, 0.6667, 0.1165], ["Ga", 0.8333, 0.1667, 0.1165], ["N", 0.1667, 0.6667, 0.1309], ["N", 0.3333, 1.0, 0.1309], ["N", 0.1667, 0.1667, 0.1309], ["N", 0.3333, 0.5, 0.1309], ["N", 0.5, 0.8333, 0.1309], ["N", 0.5, 0.3333, 0.1309], ["N", 0.6667, 0.6667, 0.1309], ["N", 0.8333, 1.0, 0.1309], ["N", 0.6667, 0.1667, 0.1309], ["N", 0.8333, 0.5, 0.1309], ["N", 0.0, 0.8333, 0.1309], ["N", 1.0, 0.3333, 0.1309], ["Ga", 0.1667, 0.6667, 0.1747], ["Ga", 0.3333, 1.0, 0.1747], ["Ga", 0.1667, 0.1667, 0.1747], ["Ga", 0.3333, 0.5, 0.1747], ["Ga", 0.5, 0.8333, 0.1747], ["Ga", 0.5, 0.3333, 0.1747], ["Ga", 0.6667, 0.6667, 0.1747], ["Ga", 0.8333, 1.0, 0.1747], ["Ga", 0.6667, 0.1667, 0.1747], ["Ga", 0.8333, 0.5, 0.1747], ["Ga", 0.0, 0.8333, 0.1747], ["Ga", 1.0, 0.3333, 0.1747], ["N", 0.0, 0.5, 0.1891], ["N", 0.1667, 0.8333, 0.1891], ["N", 0.0, 0.0, 0.1891], ["N", 0.1667, 0.3333, 0.1891], ["N", 0.3333, 0.6667, 0.1891], ["N", 0.3333, 0.1667, 0.1891], ["N", 0.5, 0.5, 0.1891], ["N", 0.6667, 0.8333, 0.1891], ["N", 0.5, 0.0, 0.1891], ["N", 0.6667, 0.3333, 0.1891], ["N", 0.8333, 0.6667, 0.1891], ["N", 0.8333, 0.1667, 0.1891], ["Ga", 0.0, 0.5, 0.233], ["Ga", 0.1667, 0.8333, 0.233], ["Ga", 0.0, 0.0, 0.233], ["Ga", 0.1667, 0.3333, 0.233], ["Ga", 0.3333, 0.6667, 0.233], ["Ga", 0.3333, 0.1667, 0.233], ["Ga", 0.5, 0.5, 0.233], ["Ga", 0.6667, 0.8333, 0.233], ["Ga", 0.5, 0.0, 0.233], ["Ga", 0.6667, 0.3333, 0.233], ["Ga", 0.8333, 0.6667, 0.233], ["Ga", 0.8333, 0.1667, 0.233], ["N", 0.1667, 0.6667, 0.2474], ["N", 0.3333, 1.0, 0.2474], ["N", 0.1667, 0.1667, 0.2474], ["N", 0.3333, 0.5, 0.2474], ["N", 0.5, 0.8333, 0.2474], ["N", 0.5, 0.3333, 0.2474], ["N", 0.6667, 0.6667, 0.2474], ["N", 0.8333, 1.0, 0.2474], ["N", 0.6667, 0.1667, 0.2474], ["N", 0.8333, 0.5, 0.2474], ["N", 0.0, 0.8333, 0.2474], ["N", 1.0, 0.3333, 0.2474], ["H", 0.3333, 1.0, 0.2702], ["H", 0.1667, 0.1667, 0.2702], ["H", 0.3333, 0.5, 0.2702], ["H", 0.5, 0.8333, 0.2702], ["H", 0.6667, 0.6667, 0.2702], ["H", 0.6667, 0.1667, 0.2702], ["H", 0.8333, 0.5, 0.2702], ["H", 0.0, 0.8333, 0.2702], ["H", 1.0, 0.3333, 0.2702], ["O", 0.1438, 0.7637, 0.668], ["O", 0.3243, 0.1587, 0.7828], ["N", 0.8557, 0.889, 0.9056], ["O", 0.7475, 0.0815, 0.9076], ["O", 0.0707, 0.7384, 0.8448], ["Zr", 0.9335, 0.7617, 0.8166], ["Zr", 0.3365, 0.2223, 0.8812], ["Al", 0.7814, 0.9756, 0.883], ["O", 0.3314, 0.1954, 0.6692], ["O", 0.6505, 0.9807, 0.7133], ["O", 0.5461, 0.3611, 0.7537], ["O", 0.862, 0.13, 0.8567], ["Al", 0.0926, 0.6385, 0.8776], ["Al", 0.7259, 0.7543, 0.9316], ["O", 0.2091, 0.6719, 0.7642], ["Zr", 0.2691, 0.4867, 0.9311], ["O", 0.5255, 0.4024, 0.8667], ["Al", 0.3666, 0.8285, 0.7567], ["N", 0.6597, 0.1526, 0.757], ["O", 0.0829, 0.0442, 0.7487], ["O", 0.3444, 0.3755, 0.9057], ["O", 0.2767, 0.7112, 0.8604], ["O", 0.6428, 0.3138, 0.6721], ["Zr", 0.0309, 0.8852, 0.9227], ["O", 0.5411, 0.7108, 0.8086], ["O", 0.775, 0.5251, 0.8264], ["O", 0.4575, 0.6491, 0.9127], ["O", 0.3672, 0.1609, 0.9626], ["O", 0.5603, 0.2411, 0.8201], ["O", 0.4445, 0.4527, 0.9592], ["Al", 0.8365, 0.3189, 0.7593], ["Al", 0.4113, 0.5501, 0.8235], ["Al", 0.6806, 0.9964, 0.7623], ["Al", 0.308, 0.4691, 0.6903], ["O", 0.0184, 0.7971, 0.7669], ["Al", 0.3336, 0.9709, 0.7105], ["O", 0.469, 0.4351, 0.809], ["O", 0.0277, 0.0334, 0.9576], ["Al", 0.438, 0.7535, 0.8824], ["O", 0.3633, 0.8237, 0.7143], ["O", 0.8455, 0.3018, 0.8062], ["Zr", 0.8343, 0.9886, 0.6992], ["O", 0.1531, 0.5612, 0.909], ["Al", 0.8585, 0.1536, 0.8174], ["Zr", 0.4917, 0.1239, 0.7856], ["O", 0.2347, 0.212, 0.8445], ["Al", 0.0172, 0.7817, 0.6935], ["O", 0.4156, 0.8824, 0.9045], ["Al", 0.1617, 0.6331, 0.6917], ["O", 0.2117, 0.0239, 0.902], ["N", 0.414, 0.5309, 0.7569], ["Zr", 0.5013, 0.3442, 0.6999], ["Al", 0.0189, 0.1661, 0.7596], ["O", 0.4664, 0.4865, 0.6715], ["Al", 0.8936, 0.8557, 0.7513], ["N", 0.8864, 0.8359, 0.7109], ["Al", 0.1326, 0.6658, 0.9399], ["Zr", 0.667, 0.1699, 0.7021], ["O", 0.6649, 0.5415, 0.7121], ["Al", 0.7334, 0.6954, 0.6902], ["O", 0.7078, 0.9984, 0.8039], ["O", 0.6614, 0.5849, 0.9131], ["O", 0.5044, 0.9834, 0.6699], ["O", 0.5414, 0.0237, 0.9587], ["Al", 0.484, 0.321, 0.9452], ["O", 0.1805, 0.4929, 0.7139], ["O", 0.471, 0.1465, 0.7124], ["Al", 0.0012, 0.3294, 0.6934], ["Al", 0.1596, 0.1535, 0.8097], ["O", 0.16, 0.3305, 0.6701], ["Al", 0.6711, 0.8511, 0.8276], ["O", 0.8197, 0.8328, 0.8329], ["O", 0.2084, 0.2918, 0.7772], ["O", 0.5301, 0.8276, 0.7587], ["O", 0.0134, 0.1872, 0.7153], ["O", 0.3153, 0.3279, 0.7149], ["Al", 0.8962, 0.4628, 0.8236], ["O", 0.8421, 0.4889, 0.7572], ["O", 0.3801, 0.8982, 0.7981], ["Zr", 0.8192, 0.5298, 0.9286], ["O", 0.0478, 0.2674, 0.9113], ["Al", 0.5659, 0.6883, 0.7701], ["O", 0.0012, 0.0337, 0.6675], ["O", 0.671, 0.8526, 0.9559], ["O", 0.1498, 0.3294, 0.9626], ["O", 0.3086, 0.9569, 0.7511], ["O", 0.9822, 0.4644, 0.8579], ["Zr", 0.1623, 0.1373, 0.6977], ["Al", 0.0113, 0.1783, 0.9459], ["Zr", 0.2244, 0.7149, 0.8178], ["O", 0.8035, 0.3679, 0.9073], ["O", 0.8389, 0.1705, 0.6717], ["N", 0.6562, 0.8055, 0.6748], ["O", 0.8396, 0.7166, 0.956], ["Al", 0.7042, 0.5304, 0.7512], ["O", 0.1739, 0.9574, 0.7008], ["Al", 0.3969, 0.3586, 0.7717], ["O", 0.2682, 0.6303, 0.9604], ["Zr", 0.3751, 0.0038, 0.9296], ["O", 0.4757, 0.2157, 0.9126], ["O", 0.0192, 0.5979, 0.7991], ["Zr", 0.9064, 0.2891, 0.8887], ["Al", 0.6881, 0.0193, 0.9438], ["O", 0.2572, 0.5466, 0.8097], ["O", 0.9902, 0.1325, 0.801], ["O", 0.848, 0.1494, 0.9613], ["Al", 0.023, 0.6394, 0.7578], ["O", 0.8597, 0.6812, 0.6678], ["N", 0.1924, 0.8503, 0.9538], ["Al", 0.5909, 0.4078, 0.8308], ["O", 0.6164, 0.8662, 0.8644], ["O", 0.8376, 0.9973, 0.7509], ["Al", 0.1768, 0.9813, 0.7701], ["O", 0.855, 0.3153, 0.7168], ["Zr", 0.2168, 0.4821, 0.7631], ["Al", 0.5061, 0.5308, 0.8902], ["O", 0.4405, 0.592, 0.8608], ["O", 0.6588, 0.3886, 0.96], ["O", 0.9765, 0.54, 0.9599], ["N", 0.0066, 0.6875, 0.9085], ["O", 0.0013, 0.3227, 0.7616], ["O", 0.0299, 0.4808, 0.6703], ["N", 0.7402, 0.6995, 0.7684], ["Al", 0.5055, 0.8383, 0.6889], ["O", 0.0531, 0.6694, 0.7179], ["O", 0.1039, 0.9672, 0.8073], ["O", 0.3394, 0.6547, 0.6726]]}, "definitions": "The barrier for holes is the channel's valence edge less the insulator's, and that for electrons is the insulator's conduction edge less the channel's. By our own rule, the glass's valence edge passes over one filled level for every 20 anions, which in oxides usually puts it 0.2 to 0.7 eV under the highest, and with nitrogen can put it further. Its conduction edge passes over up to as many empty levels that are spread over fewer than ten atoms.", "run_times": ["r²SCAN and HSE06 on the channel's crystal (4 atoms): 11 s on 16 vCPUs (Intel Xeon).", "melt, quench and vibrations of the glass with PET-MAD, 6 runs (113 atoms): 2,261 to 6,283 s each on 4 vCPUs (AMD EPYC).", "r²SCAN relaxation of the glass in the DFT code, 6 runs (113 atoms): 131 to 214 s each on 16 vCPUs (AMD EPYC, Intel Xeon).", "levels of the glass in the DFT code, once with HSE06 and twice with dielectric-dependent PBE0, 6 runs (113 atoms): 205 to 274 s each on 16 vCPUs (Intel Xeon).", "melt and quench of the insulator on the channel with PET-MAD, 10 runs (295 atoms): 807 to 1,757 s each on 16 vCPUs (AMD EPYC, Intel Xeon).", "r²SCAN relaxation of the stack in the DFT code, 10 runs (385 atoms): 275 to 1,203 s each on 16 vCPUs (AMD EPYC, Intel Xeon)."]}